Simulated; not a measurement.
{"formula": "NaMnF3", "space_group": "Pnma", "property": "orbital make-up of the electronic states", "method": {"name": "r²SCAN+U (U = 1.7 eV on Mn), with Löwdin's projections of the states", "program": "our DFT code", "known_error": "In our tests on eleven compounds of Cr to Ni, VASP's U, which acts on other orbitals than our DFT code's, gave the d states 1 to 9 points more of the valence edge, in one made the lowest empty state another band's, and moved the d states' centre up by up to 0.4 eV and the anion's p down by up to 0.6 in the five where those were compared, while another choice of orbitals often changes a share by 10 to 60% of itself."}, "notes": ["Our DFT code projects the states on free atoms' orbitals, made orthogonal by Löwdin's method, and our own script averages over energy, so counts and shares are approximate.", "A shell's centre is the mean energy of the middle 80% of its filled states, over all its element's atoms, and its marks are the means around their 10% and 90% points. Its count includes its share of the bonds, so a formally empty shell has one too.", "What a shell has below the lowest energy that is counted, as in the 2s bands of N, O and F, is left out, so its count can be short.", "Energies are from the valence-band top, and states are counted down to −12 eV. A shell may have gaps between its marks, so its centre is a mean and needn't be a level. Weight in a distant band can pull a mark far out, and the centre too.", "The U lowers the filled states of the shell that it acts on and raises the empty ones, so these figures depend on its size.", "The shares of the highest filled and the lowest empty state are means over any states that are degenerate with them. Those within 0.3 eV can differ, since a flatter band nearby can outweigh that state.", "The remaining notes are on the crystal's structure and ground state.", "In our tests on five chlorides and bromides, the gap in r²SCAN with a U was up to 1.5 eV too narrow. We have tested no fluoride, whose gap may be several eV too narrow.", "r²SCAN+U can choose the wrong magnetic order, or give one to a crystal that really has none."], "caution": "Some of these results are doubtful; see the notes after them.", "values": {"filled_shells": {"Mn 3d": {"electrons_per_atom": 5.1, "centre_eV": -1.62, "lower_mark_eV": -5.0, "upper_mark_eV": -0.1}, "F 2p": {"electrons_per_atom": 5.8, "centre_eV": -4.19, "lower_mark_eV": -5.4, "upper_mark_eV": -2.9}}, "shares_within_0.3_eV_of_the_valence_band_top_percent": {"Mn 3d": 72, "F 2p": 25, "the rest": 3}, "shares_within_0.3_eV_of_the_conduction_band_bottom_percent": {"F 2p": 2, "the rest": 98}, "shares_of_the_highest_filled_state_percent": {"Mn 3d": 70, "F 2p": 28, "the rest": 2}, "shares_of_the_lowest_empty_state_percent": {"F 2p": 1, "the rest": 99}}, "structure": {"cell": {"a": 5.756, "b": 7.968, "c": 5.506}, "sites": [["Na", "4c", 0.0616, 0.25, 0.5182], ["Mn", "4a", 0, 0, 0], ["F", "4c", 0.4428, 0.25, 0.3757], ["F", "8d", 0.1951, 0.5656, 0.3098]], "relaxed_in": "r²SCAN+U (U = 1.7 eV on Mn)", "starting_structure": "a measured one from the Crystallography Open Database"}, "ground_state": {"method": "r²SCAN+U", "program": "our DFT code", "energy_above_hull_meV_per_atom": 0, "magnetic_order": "antiferromagnetic"}, "notes_on_the_results": {"notes": ["The rest of the states lies in shells that aren't named, such as most elements' outer s, or in no orbital, as between the atoms. At the conduction-band bottom it is so large that the named shells are a poor description. Most metals' empty p shells aren't projected on, so their neighbours' counts and shares take in part of that weight."]}, "run_times": {"this_property": ["Our DFT code, r²SCAN+U single point with density of states (20 atoms, 100 k-points, 700-point k-mesh for the density of states, spin-polarised): 1.9 min on 16 vCPUs (AMD EPYC)."]}}